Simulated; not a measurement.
{"series": "the N vacancy + H₂ → 2 H on its cations, in a cell of charge +1, at the vacancy that N240 leaves in a stack of Si₃N₄ on the polar faces of Al₀.₂₅Ga₀.₇₅N, and in stacks of the same bonding, by the channel's share of Al", "what_changes": "the channel's share of Al", "about": "These values are gathered from the members' own records, and the series may have further members that aren't given here. A pair of members is compared in the methods that have both. The methods disagree on it if two put it in opposite orders, each by more than any stated margin, and it's otherwise too close to tell if one is within that margin. Signs are counted likewise. A percentage is null where the mean size is within the margin. Agreement between methods doesn't show that they're right.", "quantities": [{"quantity": "the barrier from the start, in eV", "methods_and_checks": ["Plane-wave PAW DFT, with waves that fade out about a cutoff of 510 eV and end at 561, the one k-point (¼, ¼, ¼) and 0.01 eV of Gaussian smearing. A learned potential proposed each route, and r²SCAN and HSE06 each relaxed its ends and its elastic band, unless a member's note says otherwise. The other hybrids are single points on HSE06's path, and the other functionals on r²SCAN's. Each member has its own lowest route, so the partner atoms can differ, as well as what the series changes. A route has a start and an end. Each is this route's own local minimum, with the reactants or the products side by side, and their lowest form can lie well under it. Against 10 measured activation energies of H₂'s reaction with dangling bonds and of the H's loss, with zero-point terms, HSE06 was 0.35 eV off on average (16% of their size). That missed our marks, but beat predicting no change between like cases. The others' mean misses were: HISS 0.36 eV (17%), r²SCAN 0.39 eV (18%). At the Si and Ge of a channel, its barriers counted from H₂ in the gas were on average 0.33 eV too low (21%), and its energies to free an H atom 0.48 eV too high (18%). Some of the measured barriers count from H₂ dissolved in the oxide, which could move that first error by 0.1 eV (6%) either way. Those are all in Si, SiGe, SiC or SiO₂, and no other material's, passivant's or step's energy was checked."], "members": [{"member": "0%: a vacancy of N, with GaN", "note": "In HSE06 and r²SCAN the step between the relaxed ends differs from its name, as Si218–Si229 also breaks and Si229–H294 also forms.", "HSE06": 0.61, "HISS": 0.69, "r²SCAN": 0.48}, {"member": "25%: a vacancy of N, with Al₀.₂₅Ga₀.₇₅N", "note": "In HSE06 and r²SCAN the step between the relaxed ends differs from its name, as Si218–Si229 also breaks and Si229–H294 also forms.", "HSE06": 0.67, "HISS": 0.74, "r²SCAN": 0.54}], "agreement": {"margin": 0.05, "all methods": {"on_each_member's_sign": {"agree": 2, "disagree": 0}, "on_each_pair's_order": {"agree": 0, "disagree": 0, "too_close_to_tell": 1}}, "HISS against HSE06": {"on_each_member's_sign": {"agree": 2, "disagree": 0}, "on_each_pair's_order": {"agree": 0, "disagree": 0, "too_close_to_tell": 1}, "mean_difference": 0.075, "mean_absolute_difference_as_percent_of_the_mean_size": 11.7, "mean_absolute_difference_in_changes_between_members_as_percent_of_their_mean_size": 16.7}, "r²SCAN against HSE06": {"on_each_member's_sign": {"agree": 2, "disagree": 0}, "on_each_pair's_order": {"agree": 1, "disagree": 0}, "mean_difference": -0.13, "mean_absolute_difference_as_percent_of_the_mean_size": 20.3, "mean_absolute_difference_in_changes_between_members_as_percent_of_their_mean_size": 0.0}}}, {"quantity": "the reverse barrier, in eV", "methods_and_checks": ["Plane-wave PAW DFT, with waves that fade out about a cutoff of 510 eV and end at 561, the one k-point (¼, ¼, ¼) and 0.01 eV of Gaussian smearing. A learned potential proposed each route, and r²SCAN and HSE06 each relaxed its ends and its elastic band, unless a member's note says otherwise. The other hybrids are single points on HSE06's path, and the other functionals on r²SCAN's. Each member has its own lowest route, so the partner atoms can differ, as well as what the series changes. A route has a start and an end. Each is this route's own local minimum, with the reactants or the products side by side, and their lowest form can lie well under it. Against 10 measured activation energies of H₂'s reaction with dangling bonds and of the H's loss, with zero-point terms, HSE06 was 0.35 eV off on average (16% of their size). That missed our marks, but beat predicting no change between like cases. The others' mean misses were: HISS 0.36 eV (17%), r²SCAN 0.39 eV (18%). At the Si and Ge of a channel, its barriers counted from H₂ in the gas were on average 0.33 eV too low (21%), and its energies to free an H atom 0.48 eV too high (18%). Some of the measured barriers count from H₂ dissolved in the oxide, which could move that first error by 0.1 eV (6%) either way. Those are all in Si, SiGe, SiC or SiO₂, and no other material's, passivant's or step's energy was checked."], "members": [{"member": "0%: a vacancy of N, with GaN", "note": "In HSE06 and r²SCAN the step between the relaxed ends differs from its name, as Si218–Si229 also breaks and Si229–H294 also forms.", "HSE06": 1.0, "HISS": 1.06, "r²SCAN": 0.98}, {"member": "25%: a vacancy of N, with Al₀.₂₅Ga₀.₇₅N", "note": "In HSE06 and r²SCAN the step between the relaxed ends differs from its name, as Si218–Si229 also breaks and Si229–H294 also forms.", "HSE06": 1.01, "HISS": 1.09, "r²SCAN": 1.0}], "agreement": {"margin": 0.05, "all methods": {"on_each_member's_sign": {"agree": 2, "disagree": 0}, "on_each_pair's_order": {"agree": 0, "disagree": 0, "too_close_to_tell": 1}}, "HISS against HSE06": {"on_each_member's_sign": {"agree": 2, "disagree": 0}, "on_each_pair's_order": {"agree": 0, "disagree": 0, "too_close_to_tell": 1}, "mean_difference": 0.07, "mean_absolute_difference_as_percent_of_the_mean_size": 7.0, "mean_absolute_difference_in_changes_between_members_as_percent_of_their_mean_size": null}, "r²SCAN against HSE06": {"on_each_member's_sign": {"agree": 2, "disagree": 0}, "on_each_pair's_order": {"agree": 0, "disagree": 0, "too_close_to_tell": 1}, "mean_difference": -0.015, "mean_absolute_difference_as_percent_of_the_mean_size": 1.5, "mean_absolute_difference_in_changes_between_members_as_percent_of_their_mean_size": null}}}, {"quantity": "the reaction energy, in eV", "methods_and_checks": ["Plane-wave PAW DFT, with waves that fade out about a cutoff of 510 eV and end at 561, the one k-point (¼, ¼, ¼) and 0.01 eV of Gaussian smearing. A learned potential proposed each route, and r²SCAN and HSE06 each relaxed its ends and its elastic band, unless a member's note says otherwise. The other hybrids are single points on HSE06's path, and the other functionals on r²SCAN's. Each member has its own lowest route, so the partner atoms can differ, as well as what the series changes. A route has a start and an end. Each is this route's own local minimum, with the reactants or the products side by side, and their lowest form can lie well under it. Against 10 measured activation energies of H₂'s reaction with dangling bonds and of the H's loss, with zero-point terms, HSE06 was 0.35 eV off on average (16% of their size). That missed our marks, but beat predicting no change between like cases. The others' mean misses were: HISS 0.36 eV (17%), r²SCAN 0.39 eV (18%). At the Si and Ge of a channel, its barriers counted from H₂ in the gas were on average 0.33 eV too low (21%), and its energies to free an H atom 0.48 eV too high (18%). Some of the measured barriers count from H₂ dissolved in the oxide, which could move that first error by 0.1 eV (6%) either way. Those are all in Si, SiGe, SiC or SiO₂, and no other material's, passivant's or step's energy was checked."], "members": [{"member": "0%: a vacancy of N, with GaN", "note": "In HSE06 and r²SCAN the step between the relaxed ends differs from its name, as Si218–Si229 also breaks and Si229–H294 also forms.", "HSE06": -0.39, "HISS": -0.38, "r²SCAN": -0.5}, {"member": "25%: a vacancy of N, with Al₀.₂₅Ga₀.₇₅N", "note": "In HSE06 and r²SCAN the step between the relaxed ends differs from its name, as Si218–Si229 also breaks and Si229–H294 also forms.", "HSE06": -0.35, "HISS": -0.34, "r²SCAN": -0.46}], "agreement": {"margin": 0.05, "all methods": {"on_each_member's_sign": {"agree": 2, "disagree": 0}, "on_each_pair's_order": {"agree": 0, "disagree": 0, "too_close_to_tell": 1}}, "HISS against HSE06": {"on_each_member's_sign": {"agree": 2, "disagree": 0}, "on_each_pair's_order": {"agree": 0, "disagree": 0, "too_close_to_tell": 1}, "mean_difference": 0.01, "mean_absolute_difference_as_percent_of_the_mean_size": 2.7, "mean_absolute_difference_in_changes_between_members_as_percent_of_their_mean_size": null}, "r²SCAN against HSE06": {"on_each_member's_sign": {"agree": 2, "disagree": 0}, "on_each_pair's_order": {"agree": 0, "disagree": 0, "too_close_to_tell": 1}, "mean_difference": -0.11, "mean_absolute_difference_as_percent_of_the_mean_size": 29.7, "mean_absolute_difference_in_changes_between_members_as_percent_of_their_mean_size": null}}}]}